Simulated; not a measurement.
{"formula": "C14H28N4O18S2V2", "space_group": "P-1", "property": "Bader charges", "method": {"name": "r²SCAN+rVV10, with Bader's analysis of the density", "program": "our DFT code", "known_error": "In our tests on over 100 crystals, our DFT code's and VASP's mean charges of an element differed by 0.01 e in the median, and by about 0.3 e at most, in perchlorates, where our DFT code's match a calculation with all the electrons."}, "notes": ["Sites are numbered by element in the order of the structure's list, and are given only where an element's atoms differ by 0.05 e or more.", "A Bader charge is not an oxidation state: in a salt it's usually smaller, and in an alloy it also counts how the atoms share the space.", "Our own script averages the atoms' charges, and gives any maximum of the density on a bond between two like atoms of a non-metal or metalloid to those atoms.", "The remaining notes are on the crystal's structure and ground state.", "Without a U, the gap in r²SCAN+rVV10 of a compound with moments on an open d shell can be several times too narrow.", "r²SCAN+rVV10 can choose the wrong magnetic order, or give one to a crystal that really has none."], "structure": {"cell": {"a": 6.119, "b": 8.553, "c": 12.003, "alpha": 76.92, "beta": 75.5, "gamma": 82.09}, "sites": [["N", "2i", 0.0301, 0.116, 0.0658], ["N", "2i", 0.0684, 0.45, 0.2986], ["H", "2i", 0.0655, 0.4906, 0.3732], ["H", "2i", 0.0971, 0.546, 0.7102], ["H", "2i", 0.0786, 0.9063, 0.7516], ["H", "2i", 0.0646, 0.8728, 0.1481], ["H", "2i", 0.0944, 0.2045, 0.3781], ["H", "2i", 0.1245, 0.7107, 0.8358], ["H", "2i", 0.1161, 0.2017, -0.0044], ["H", "2i", 0.1599, 0.5274, 0.2284], ["H", "2i", 0.2923, 0.3199, 0.1149], ["H", "2i", 0.2816, 0.7753, 0.9699], ["H", "2i", 0.2867, 0.9767, 0.8846], ["H", "2i", 0.3229, 0.9607, 0.0912], ["H", "2i", 0.3393, 0.1219, 0.1945], ["H", "2i", 0.3547, 0.2955, 0.318], ["V", "2i", 0.3625, 0.8089, 0.3873], ["C", "2i", 0.0031, 0.8161, 0.8257], ["C", "2i", 0.159, 0.9542, 0.0732], ["C", "2i", 0.1893, 0.2854, 0.3035], ["C", "2i", 0.1926, 0.8953, 0.9599], ["C", "2i", 0.2181, 0.228, 0.1894], ["C", "2i", 0.3849, 0.4757, 0.5005], ["C", "2i", 0.4263, 0.9599, 0.558], ["O", "2i", 0.1298, 0.8888, 0.3556], ["O", "2i", 0.1858, 0.3624, 0.9054], ["O", "2i", 0.2515, 0.5871, 0.4569], ["O", "2i", 0.3053, 0.856, 0.5535], ["O", "2i", 0.3423, 0.3344, 0.5441], ["O", "2i", 0.3796, 0.5252, 0.7265], ["O", "2i", 0.4107, 0.6098, 0.1259], ["O", "2i", 0.4408, 0.0046, 0.6486], ["O", "2i", 0.455, 0.2322, 0.7651], ["S", "2i", 0.4038, 0.3823, 0.8191]], "relaxed_in": "r²SCAN+rVV10", "starting_structure": "a measured one from the Crystallography Open Database"}, "values": {"mean_charges_e": {"N": -1.13, "H": 0.21, "V": 2.11, "C": 0.65, "O": -1.26, "S": 4.06}, "charges_of_unlike_sites_e": {"H1": 0.49, "H2": 0.51, "H3": 0.11, "H4": 0.1, "H5": 0.08, "H6": 0.08, "H7": 0.53, "H8": 0.51, "H9": 0.06, "H10": 0.12, "H11": 0.08, "H12": 0.08, "H13": 0.03, "H14": 0.1, "C1": 0.25, "C2": 0.28, "C3": 0.29, "C4": 0.26, "C5": 0.01, "C6": 1.75, "C7": 1.75, "O1": -0.82, "O2": -1.42, "O3": -1.25, "O4": -1.22, "O5": -1.25, "O6": -1.42, "O7": -1.42, "O8": -1.22, "O9": -1.38}, "mean_basin_volumes_Å3": {"N": 10.7, "H": 4.7, "V": 7.6, "C": 6.9, "O": 16.1, "S": 3.6}}, "ground_state": {"method": "r²SCAN+rVV10", "program": "our DFT code", "energy_above_hull_meV_per_atom": 130, "magnetic_order": "antiferromagnetic"}, "run_times": {"this_property": ["Our DFT code, r²SCAN+rVV10 single point with Bader charges (68 atoms, 72 k-points, spin-polarised): 3.8 min on 16 vCPUs (AMD EPYC)."]}}